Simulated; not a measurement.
{"formula": "Mn3V3Se8", "space_group": "R-3m", "property": "relaxed structure and formation energy", "method": {"name": "r²SCAN", "program": "dft", "known_error": "On magnetic metals in our tests, it missed measured formation enthalpies by 0.08 eV per atom and volumes by 2% on average. Its competing phases and elements may have used any of our builds. Put on one zero, their energies agreed within 0.13 meV per atom in nine of ten, but about one magnetic run in fifty ended in another state."}, "notes": ["A learned potential took the relaxation's first steps, and DFT finished it. No distortion of lower symmetry was looked for, except any that an order of spins or orbitals brings, so the crystal may be unstable against one.", "The hull is built from a list of measured and predicted phases of these elements, in the same method. Most of those were relaxed by a learned potential and then loosely by DFT, which in a few left the potential's cell as it was.", "In our tests the cohesive energies of 22 transition metals missed by 0.4 eV per atom on average, and a compound carries its elements' errors in proportion.", "The states at the Fermi level are averaged over about 0.1 eV.", "A label such as Mn1 counts that element's sites, in the structure's order.", "The formation energy is relative to antiferromagnetic δ-Mn (lower in r²SCAN than its usual form), bcc V and trigonal Se.", "Our list of phases has no other structure of this formula, so none was compared.", "Without a U, r²SCAN can turn an insulating sulfide or selenide with moments into a metal, as r²SCAN did GaV₄S₈ in our tests, though most such metals had no gap in HSE06 either.", "r²SCAN can give a metal moments that are too large, or that the real one lacks, and can choose the wrong order."], "caution": "Some of these results are doubtful; see the notes after them.", "values": {"formation_energy_eV_per_atom": -0.912, "energy_above_hull_meV_per_atom": 39, "cohesive_energy_eV_per_atom": 4.05, "band_gap_eV": 0.0, "states_at_fermi_level_per_eV_per_atom": 0.62, "unenhanced_sommerfeld_coefficient_mJ_per_K2_per_mol_of_atoms": 1.45, "density_g_per_cm3": 5.14, "volume_Å3_per_atom": 21.91, "magnetic_order": "ferromagnetic", "kind_of_order_is_decided_in_this_method": true, "net_moment_μB_per_formula_unit": 20.0, "dimensions_of_bonding": 3, "is_polar": false, "nearest_neighbours_Å": {"Mn–Se": 2.47, "V–Se": 2.57}, "neighbours": {"Mn1": "6 Se at 2.61 Å [MnSe₆ octahedron, angles 85 to 95°]", "Mn2": "4 Se (1 at 2.47 and 3 at 2.49 Å) [MnSe₄ tetrahedron]", "V": "6 Se (4 at 2.57 and 2 at 2.58 Å) [VSe₆ octahedron, angles 86 to 94°]", "Se1": "1 Mn at 2.47 Å and 3 V at 2.58 Å", "Se2": "2 Mn at 2.49 and 2.61 Å and 2 V at 2.57 Å"}, "shortest_distances_of_other_pairs_Å": {"V–V": 3.78, "Mn–V": 3.79}, "lowest_mixture_of_other_formulas": [{"formula": "V5Se8", "space_group": "C2/m", "share_of_atoms": 0.557, "formation_energy_eV_per_atom": -0.98, "structure_is_from": "the Materials Project"}, {"formula": "MnSe", "space_group": "F-43m", "share_of_atoms": 0.4, "formation_energy_eV_per_atom": -0.94, "structure_is_from": "the Materials Project"}, {"formula": "MnSe2", "space_group": "P-3m1", "share_of_atoms": 0.043, "formation_energy_eV_per_atom": -0.675, "structure_is_by_analogy": true}], "energy_above_that_mixture_meV_per_atom": 39, "lower_form_from_the_search_of_magnetic_orders": {"space_group": "R3m", "cell": {"a": 7.502, "c": 18.802}, "sites": [["Mn", "3a", 0, 0, 0], ["Mn", "3a", 0, 0, 0.2533], ["Mn", "3a", 0, 0, 0.6133], ["V", "9b", 0.1762, 0.8238, 0.4544], ["Se", "3a", 0, 0, 0.3862], ["Se", "3a", 0, 0, 0.8682], ["Se", "9b", 0.1521, 0.8479, 0.7043], ["Se", "9b", 0.1751, 0.8249, 0.1965]]}}, "structure": {"cell": {"a": 7.551, "c": 18.639}, "sites": [["Mn", "3a", 0, 0, 0], ["Mn", "6c", 0, 0, 0.3733], ["V", "9d", 0.5, 0, 0.5], ["Se", "6c", 0, 0, 0.2408], ["Se", "18h", 0.1555, 0.8445, 0.0878]], "relaxed_in": "r²SCAN", "before_relaxation": {"source": "a calculated one from the Alexandria database", "space_group": "R-3m", "cell": {"a": 7.554, "c": 18.697}, "sites": [["Mn", "3a", 0, 0, 0], ["Mn", "6c", 0, 0, 0.3735], ["V", "9d", 0.5, 0, 0.5], ["Se", "6c", 0, 0, 0.2409], ["Se", "18h", 0.1553, 0.8447, 0.0874]]}}, "notes_on_the_results": {"notes": ["Through its 6 Se, Mn1 shares edges with 6 V, and corners with 6 Mn (Mn–Se–Mn 120°). Through its 4 Se, Mn2 shares corners with 3 Mn (Mn–Se–Mn 120°) and 9 V. Through its 6 Se, V shares edges with 2 Mn and 4 V, and corners with 6 Mn.", "The search of magnetic orders also led to another form, with space group R3m and 21.82 Å³ per atom, which is 5 meV per atom lower. That form is ferromagnetic, with moments of up to 4.20 μB within atomic spheres.", "Neighbours in that form: Mn1 has 4 Se (3 at 2.46 and 1 at 2.48 Å) [MnSe₄ tetrahedron]. Mn2 has 4 Se (1 at 2.50 and 3 at 2.51 Å) [MnSe₄ tetrahedron, angles 103 to 115°]. Mn3 has 6 Se (3 at 2.59 and 3 at 2.61 Å) [MnSe₆ octahedron, angles 82 to 96°]. V has 6 Se at 2.54 to 2.62 Å [VSe₆ octahedron, angles 81 to 94°]. Se1 and Se2 have 1 Mn at 2.48 to 2.50 Å and 3 V at 2.54 to 2.62 Å. Se3 and Se4 have 2 Mn at 2.46 to 2.61 Å and 2 V at 2.55 to 2.60 Å. The shortest V–V distance is 3.54 Å and Mn–V 3.76 Å.", "The other values and the later notes are of the crystal, and not of that form.", "The MnSe in the mixture lies 40 meV per atom below its usual form, which is in space group Fm-3m (COD 1541251).", "The MnSe₂ in the mixture lies 46 meV per atom below a measured form, which is in space group Pa-3 (COD 1010097).", "The Mn ions lie on a symmetry axis and, by a rough count from the net moment, may have their d level partly filled, and no run started from a Jahn–Teller distortion that alternates from ion to ion. So r²SCAN could have missed a gap that needs such a distortion, or an order of the orbitals or charges."]}, "run_times": {"relaxation_and_ground_state": ["The learned potential PET-OMat, first guess at the structure, which DFT may not use (14 atoms): 7 s on 4 vCPUs (Intel Xeon).", "r²SCAN single point, 2 runs (14 atoms, 3×3×3 k-mesh, spin-polarised): 10 to 13 s each on 4 vCPUs (AMD EPYC).", "r²SCAN single point, 14 runs (spin-polarised): from 8 s (14 atoms, 196 k-points, light settings) to 2.3 min (28 atoms, 108 k-points, light settings) on 16 vCPUs, summing to 6.3 min.", "r²SCAN relaxation, 3 runs (14 atoms, 5×5×5 k-mesh, spin-polarised): from 16 s (5 steps) to 60 s (11 steps) on 16 vCPUs (AMD EPYC), summing to 1.8 min.", "r²SCAN single point with band energies, 2 runs (14 atoms, 7×7×7 k-mesh, spin-polarised): 29 s (bands at 101 k-points) and 53 s (bands at 3 k-points) on 16 vCPUs.", "Together these used 2.6 vCPU-hours."]}}